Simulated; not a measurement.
{"formula": "Sr2GeS4", "space_group": "P2_1/m", "property": "quasiparticle band gap", "method": {"name": "G₀W₀ from r²SCAN, without phonons or spin–orbit coupling, but for the values that name the coupling", "program": "dft", "known_error": "In our tests on 44 semiconductors without heavy atoms, none an oxide, G₀W₀ from r²SCAN missed the measured band gap by 0.15 eV on average, and was more often too wide."}, "notes": ["For the gap with spin–orbit coupling, each band edge is moved as the coupling moves it in r²SCAN.", "Excitons absorb light below this gap: by some tens of meV in a covalent semiconductor, by up to several tenths of an eV in an oxide, and by 1 to 4 eV where molecular ions or separate groups, such as NO₂⁻ or VO₄³⁻, hold them.", "The DFT code gives the quasiparticle levels, and our own scripts extrapolate them in plane waves and k-points and interpolate them onto a denser mesh of k-points.", "Coordinates of k are in the reciprocal axes of the conventional cell."], "caution": "Some of these results are doubtful; see the notes after them.", "structure": {"cell": {"a": 6.69, "b": 6.666, "c": 8.205, "beta": 108.2}, "sites": [["Sr", "2e", 0.2213, 0.25, 0.0534], ["Sr", "2e", 0.2671, 0.25, 0.5676], ["Ge", "2e", 0.7745, 0.25, 0.2002], ["S", "2e", 0.5814, 0.25, 0.375], ["S", "2e", 0.5991, 0.25, 0.9236], ["S", "4f", 0.0048, 0.0048, 0.7395]], "relaxed_in": "r²SCAN+rVV10", "starting_structure": "a calculated one from the Materials Project"}, "values": {"band_gap_eV": 4.18, "gap_type": "indirect, but nearly direct", "valence_top_at": "Γ", "conduction_bottom_at": "zone-boundary point k = (0.5, 0, 0)", "least_direct_gap_eV": 4.2, "least_direct_gap_at": "Γ", "numerical_error_eV": 0.06, "quasiparticle_weight_at_valence_top": 0.78, "quasiparticle_weight_at_conduction_bottom": 0.81, "gap_between_the_same_states_in_r²SCAN_eV": 2.79, "gap_between_the_same_states_with_bare_exchange_eV": 9.7, "band_gap_with_spin_orbit_eV": 4.17, "least_direct_gap_with_spin_orbit_eV": 4.2}, "ground_state": {"method": "r²SCAN+rVV10", "program": "dft", "energy_above_hull_meV_per_atom": 0, "band_gap_eV": 2.76, "magnetic_order": "none"}, "notes_on_the_results": {"notes": ["G₀W₀ starts from r²SCAN without rVV10, whose gap on this structure is 2.79 eV.", "Other k-points, in another valley or along a flat band, lie so near an edge in energy that whether the gap is direct is too close to tell. Taken at face value, the conduction band is 0.03 eV higher at Γ than at the zone-boundary point k = (0.5, 0, 0).", "On 16 k-points, with the screening and the empty bands cut off at 100 eV, G₀W₀'s gap is an unconverged 4.12 eV. Extrapolating the mesh, from 6 and 16 points, changes that by +0.01 eV. Extrapolating the basis, by runs with harder PAW files and cutoffs of up to 260 eV on a coarser mesh, and by a remainder that is fitted to higher cutoffs in small cells, changes it by +0.05 eV. The numerical error is about ±0.06 eV, mostly from the basis.", "Spin–orbit coupling changes r²SCAN's gap by under 0.02 eV."]}, "run_times": {"this_property": ["G₀W₀@r²SCAN quasiparticle energies with their ground state, 4 runs (14 atoms): from 15 s (2 k-points, 847 bands, 100 eV screening cutoff) to 61 s (2 k-points, 1,731 bands, 165 eV screening cutoff) on 4 vCPUs (AMD EPYC), summing to 2.3 min.", "G₀W₀@r²SCAN quasiparticle energies with their ground state, 2 runs (14 atoms): 24 s (16 k-points, 847 bands, 100 eV screening cutoff) and 98 s (2 k-points, 3,367 bands, 260 eV screening cutoff) on 16 vCPUs (AMD EPYC).", "r²SCAN+rVV10 single point with band energies (14 atoms, 24 k-points, bands at 4 k-points): 10 s on 4 vCPUs (AMD EPYC).", "r²SCAN single point (14 atoms, 24 k-points): 16 s on 4 vCPUs (Intel Xeon).", "r²SCAN single point (14 atoms, 120 k-points): 7 s on 16 vCPUs (AMD EPYC).", "r²SCAN single point with band energies (14 atoms, 24 k-points, bands at 76 k-points): 11 s on 16 vCPUs (AMD EPYC).", "r²SCAN single point with band energies (14 atoms, 24 k-points, bands at 21 k-points): 22 s on 4 vCPUs (Intel Xeon).", "r²SCAN+SOC single point with band energies (14 atoms, 24 k-points, with a search for the band edges over many further k-points): 13 s on 16 vCPUs (AMD EPYC).", "Together these used 53 vCPU-minutes."]}}